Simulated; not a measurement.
{"formula": "SrMoO3(SeO3)", "space_group": "P-1", "property": "relaxed structure and formation energy", "method": {"name": "r²SCAN", "program": "dft", "known_error": "On oxides and halides in our tests, it missed measured formation enthalpies by 0.07 eV per atom and volumes by 1% on average. Its competing phases and elements may have used any of our builds. Put on one zero, their energies agreed within 0.13 meV per atom in nine of ten, but about one magnetic run in fifty ended in another state."}, "notes": ["A learned potential took the relaxation's first steps, and DFT finished it. No distortion of lower symmetry was looked for, except any that an order of spins or orbitals brings, so the crystal may be unstable against one.", "The hull is built from a list of measured and predicted phases of these elements, in the same method. Most of those were relaxed by a learned potential and then loosely by DFT, which in a few left the potential's cell as it was.", "In our tests the cohesive energies of 22 transition metals missed by 0.4 eV per atom on average, and a compound carries its elements' errors in proportion.", "A label such as Sr1 counts that element's sites, in the structure's order.", "Our list of phases has no other structure of this formula, so none was compared.", "The gap in r²SCAN is typically 20 to 30% too narrow, by our tests."], "structure": {"cell": {"a": 6.861, "b": 7.229, "c": 10.826, "alpha": 80.73, "beta": 78.49, "gamma": 89.42}, "sites": [["Sr", "2i", 0.1571, 0.2111, 0.1537], ["Sr", "2i", 0.2606, 0.3604, 0.488], ["Mo", "2i", 0.3345, 0.0553, 0.7936], ["Mo", "2i", 0.3335, 0.5496, 0.8022], ["Se", "2i", 0.1214, 0.6918, 0.2143], ["Se", "2i", 0.2178, 0.8571, 0.528], ["O", "2i", 0.012, 0.109, 0.8051], ["O", "2i", 0.0187, 0.1817, 0.393], ["O", "2i", 0.0216, 0.4781, 0.8228], ["O", "2i", 0.0817, 0.6304, 0.3745], ["O", "2i", 0.2304, 0.7855, 0.8235], ["O", "2i", 0.2924, 0.0665, 0.9537], ["O", "2i", 0.3016, 0.0284, 0.6013], ["O", "2i", 0.3224, 0.4457, 0.9568], ["O", "2i", 0.3342, 0.6557, 0.5875], ["O", "2i", 0.3619, 0.3141, 0.7248], ["O", "2i", 0.4128, 0.3889, 0.2467], ["O", "2i", 0.4192, 0.0067, 0.2379]], "relaxed_in": "r²SCAN", "before_relaxation": {"source": "a guess, made by putting other elements into another crystal's structure, and relaxing or resizing it with learned potentials", "space_group": "P-1", "cell": {"a": 6.886, "b": 7.212, "c": 10.856, "alpha": 80.72, "beta": 78.66, "gamma": 89.46}, "sites": [["Sr", "2i", 0.1573, 0.2123, 0.1538], ["Sr", "2i", 0.2617, 0.359, 0.4874], ["Mo", "2i", 0.3309, 0.0528, 0.7937], ["Mo", "2i", 0.3325, 0.5473, 0.8015], ["Se", "2i", 0.1204, 0.6908, 0.2177], ["Se", "2i", 0.2161, 0.8559, 0.5291], ["O", "2i", 0.011, 0.1084, 0.8], ["O", "2i", 0.0192, 0.1808, 0.3917], ["O", "2i", 0.0212, 0.4773, 0.823], ["O", "2i", 0.0795, 0.626, 0.3773], ["O", "2i", 0.2287, 0.7862, 0.8207], ["O", "2i", 0.2842, 0.067, 0.9533], ["O", "2i", 0.3037, 0.028, 0.6009], ["O", "2i", 0.3221, 0.4479, 0.9566], ["O", "2i", 0.3327, 0.6537, 0.5877], ["O", "2i", 0.3573, 0.3146, 0.7252], ["O", "2i", 0.4154, 0.387, 0.2464], ["O", "2i", 0.4219, 0.0043, 0.2336]]}}, "values": {"formation_energy_eV_per_atom": -2.101, "energy_above_hull_meV_per_atom": 0, "cohesive_energy_eV_per_atom": 5.1, "band_gap_eV": 2.66, "gap_is_direct": false, "least_direct_gap_eV": 2.71, "density_g_per_cm3": 4.59, "volume_Å3_per_atom": 14.42, "magnetic_order": "none", "dimensions_of_bonding": 3, "is_polar": false, "nearest_neighbours_Å": {"Se–O": 1.68, "Mo–O": 1.71, "Sr–O": 2.52}, "neighbours": {"Sr1": "8 O at 2.53 to 2.63 Å", "Sr2": "8 O at 2.52 to 2.76 Å", "Mo1 and Mo2": "6 O at 1.71 to 2.33 Å [MoO₆ octahedron, uneven bonds, angles 77 to 102°]", "Se1 and Se2": "3 O at 1.68 to 1.75 Å [SeO₃ trigonal pyramid]", "O1, O3 and O7": "1 Se at 1.71 to 1.73 Å, 1 Mo at 2.17 to 2.23 Å (Se–O–Mo 133 to 138°) and 1 Sr at 2.53 to 2.57 Å", "O2 and O4": "1 Se at 1.68 to 1.69 Å and 2 Sr at 2.52 to 2.57 Å", "O5 and O10": "2 Mo at 1.87 to 2.04 Å (134 to 137° apart) and 1 Sr at 2.62 to 2.76 Å", "O6, O8 and O12": "1 Mo at 1.71 to 1.73 Å and 1 Sr at 2.53 to 2.57 Å", "O9": "1 Se at 1.75 Å, 1 Mo at 2.33 Å (Se–O–Mo 125°) and 2 Sr at 2.64 and 2.74 Å", "O11": "1 Mo at 1.75 Å and 2 Sr at 2.59 and 2.63 Å"}, "shortest_distances_of_other_pairs_Å": {"Mo–Mo": 3.59, "Sr–Mo": 3.73, "Sr–Sr": 3.95}, "lowest_mixture_of_other_formulas": [{"formula": "SrMo2O5(SeO3)2", "space_group": "P-1", "share_of_atoms": 0.444, "formation_energy_eV_per_atom": -1.84, "structure_is_from": "the Materials Project"}, {"formula": "SrMoO4", "space_group": "I4_1/a", "share_of_atoms": 0.333, "formation_energy_eV_per_atom": -2.772, "structure_is_from": "the Materials Project"}, {"formula": "SrSe2O5", "space_group": "P-1", "share_of_atoms": 0.222, "formation_energy_eV_per_atom": -1.583, "structure_is_from": "the Materials Project"}], "energy_above_that_mixture_meV_per_atom": -7}, "notes_on_the_results": {"notes": ["Through its 8 O, Sr1 shares edges with 1 Sr and 2 Mo, and corners with 4 Mo and 3 Se. Through its 8 O, Sr2 shares edges with 3 Sr and 3 Mo, and corners with 6 Se. Through its 6 O, Mo1 shares edges with 2 Sr, and corners with 2 Sr, 2 Mo (Mo–O–Mo 134 to 137°) and 2 Se. Through its 6 O, Mo2 shares edges with 3 Sr, and corners with 2 Sr, 2 Mo (Mo–O–Mo 134 to 137°) and 2 Se. Through its 3 O, Se1 shares corners with 4 Sr and 2 Mo. Through its 3 O, Se2 shares corners with 5 Sr and 2 Mo.", "The formation energy is relative to fcc Sr (ferromagnetic in r²SCAN, unlike the real metal; the moments lower that metal by about 8 meV per Sr atom), bcc Mo, trigonal Se and O₂ molecules.", "The relaxed crystal is itself among the listed phases, one built by analogy with a form of PbMoSeO₆.", "No moments survive from a start with parallel spins.", "The band gap is indirect, from the zone-boundary point k = (0, 0, 0.5) to the zone-boundary point k = (0, 0.5, 0). The least direct gap lies at the zone-boundary point k = (0.5, 0.5, 0.5). Here k is in the reciprocal axes of the conventional cell."]}, "run_times": {"relaxation_and_ground_state": ["The learned potential PET-MAD, first guess at the structure, which DFT may not use (36 atoms): 19 s on 4 vCPUs (AMD EPYC).", "r²SCAN single point, 2 runs (36 atoms): 16 s (24 k-points, spin-polarised) and 23 s (90 k-points) on 16 vCPUs (AMD EPYC).", "r²SCAN relaxation (36 atoms, 24 k-points, 7 steps): 21 s on 16 vCPUs (AMD EPYC).", "r²SCAN single point with band energies, 3 runs (36 atoms, 24 k-points): from 13 s (bands at 15 k-points) to 62 s (bands at 108 k-points) on 16 vCPUs, summing to 1.8 min.", "Together these used 46 vCPU-minutes."]}}